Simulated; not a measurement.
{"formula": "Er3Ga5O12", "space_group": "Ia-3d", "property": "refractive index and optical absorption", "method": {"name": "r²SCAN by independent particles, moved to HSE06's gap, without excitons, local fields, phonons or spin–orbit coupling", "program": "our DFT code", "known_error": "We have no test with 4f electrons held in the core, and in our tests on 54 other crystals with direct gaps over 1.2 eV, it missed the refractive index measured below the gap by 3% on average."}, "notes": ["The 4f electrons of Er are held in the core, so every transition from or to them is missing, and the real crystal can absorb light below these onsets.", "The remaining notes are on the crystal's structure and ground state.", "Er is calculated as trivalent, with its 4f electrons held in the core, so their moment and levels are left out. Its PAW file is pslibrary's, regenerated with an added f projector that was set by agreement with VASP.", "The gap in r²SCAN is usually too narrow, but the 4f levels that are left out, above all Pr's and Tb's, can really lie inside a wide gap, and make the real one narrower still."], "values": {"refractive_index_at_long_wavelengths": 1.89, "electronic_permittivity": 3.57, "refractive_index_at_589_nm": 1.91, "abbe_number": 50, "onset_of_direct_absorption_at_1_per_μm_eV": 5.34, "onset_above_band_gap_eV": 0.02, "onset_of_direct_absorption_at_10_per_μm_eV": 6.07, "direct_absorption_at_589_nm_per_μm": 0, "efficiency_of_an_ideal_solar_cell_0.5_μm_thick_by_direct_absorption_percent": 0.0}, "structure": {"cell": {"a": 12.203}, "sites": [["Er", "24c", 0.125, 0, 0.25], ["Ga", "16a", 0, 0, 0], ["Ga", "24d", 0.375, 0, 0.25], ["O", "96h", 0.0269, 0.0565, 0.6503]], "relaxed_in": "r²SCAN", "starting_structure": "a measured one from the Crystallography Open Database"}, "ground_state": {"method": "r²SCAN", "program": "our DFT code", "energy_above_hull_meV_per_atom": 0, "magnetic_order_without_4f_moments": "none"}, "notes_on_the_results": {"notes": ["Every transition is moved up by 1.08 eV, which makes the least direct gap 5.32 eV, as in HSE06. That is also its band gap.", "The transition across r²SCAN's least direct gap, at Γ, is allowed: its Kane energy 2|p|²/m is 7.78 eV, as a mean over polarisations. That is summed over the 6 transitions within about 0.03 eV of the lowest.", "Up to 12 eV, the mean ε₂, smoothed by 0.1 eV, has peaks of 5.1 at 9.1 eV and 5.4 at 10.9 eV.", "The onsets share the error of HSE06's gap. In our tests on crystals other than halides to which it gave 4 to 6 eV, HSE06 missed 14 measured band gaps by 0.4 eV on average, nearly always too narrow, and 28 edges of absorption by as much, either way."]}, "run_times": {"this_property": ["Our DFT code, HSE06 single point with band energies (80 atoms, 2×2×2 k-mesh, bands at 1 k-point): 4.8 min on 32 vCPUs (Intel Xeon).", "Our DFT code, r²SCAN single point with independent-particle optics (80 atoms, 3×3×3 k-mesh, 608 bands, k·p interpolation between the k-points): 87 s on 16 vCPUs (AMD EPYC).", "Our DFT code, r²SCAN single point with independent-particle optics (80 atoms, 3×3×3 k-mesh, 1 k-point for the optics, 186 empty bands): 46 s on 16 vCPUs (AMD EPYC).", "Together these used 3.2 vCPU-hours."]}}